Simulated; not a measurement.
{"formula": "CaMn4O8", "space_group": "C2/m", "property": "effective masses", "method": {"name": "r²SCAN+U without spin–orbit coupling or phonons, as the bare bands' conductivity masses, averaged over each edge's carriers at 300 K", "program": "The DFT code and BoltzTraP2 26.3.1", "known_error": "We have no test on magnets, whose masses depend strongly on the functional and the U."}, "notes": ["A carrier's mass is the harmonic mean over directions.", "The distance to the next band is the least at one k-point, among the states within 0.1 eV of the edge.", "A density-of-states mass is that of one band with both spins which would hold as many carriers.", "The moments are held in their order, which a real crystal may have lost at 300 K. Another order, even of nearly the same energy, can halve or double a heavy mass.", "These masses can depend strongly on the U, and with the same U two codes differed by a quarter in one of our tests. Real carriers in such a crystal may hop as small polarons, which are left out.", "Coordinates of k are in the reciprocal axes of the conventional cell.", "The remaining notes are on the crystal's structure and ground state.", "In our tests on oxides, the gap in r²SCAN with a U missed measured ones by 0.5 eV on average, and was about as often too wide as too narrow.", "r²SCAN+U can choose the wrong magnetic order, or give one to a crystal that really has none."], "caution": "Some of these results are doubtful; see the notes after them.", "structure": {"cell": {"a": 10.62, "b": 5.68, "c": 7.36, "beta": 130.17}, "sites": [["Ca", "2a", 0, 0, 0], ["Mn", "4h", 0, 0.2516, 0.5], ["Mn", "4i", 0.2616, 0, 0.5206], ["O", "4i", 0.0238, 0, 0.3476], ["O", "4i", 0.4859, 0, 0.6629], ["O", "8j", 0.2235, 0.2387, 0.306]], "relaxed_in": "r²SCAN+U (U = 1.7 eV on Mn)", "starting_structure": "a calculated one from the Alexandria database"}, "values": {"electron_mass_mₑ": 1.9, "electron_masses_by_direction_mₑ": {"at 4° from a": 0.99, "along b": 2.2, "at 4° from the normal to the ab plane": 5.9}, "electron_density_of_states_mass_mₑ": 1.5, "effective_density_of_conduction_states_at_300_K_per_cm3": 4.7e+19, "conduction_bottom_at": "zone-boundary point k = (1, 0, 0)", "distance_to_the_next_conduction_band_of_its_spin_eV": 0.05, "distance_to_the_conduction_bottom_of_the_other_spin_eV": 0.62, "hole_mass_mₑ": 1.9, "hole_masses_by_direction_mₑ": {"at 7° from a": 0.94, "along b": 2.5, "at 7° from the normal to the ab plane": 7.5}, "hole_density_of_states_mass_mₑ": 1.6, "effective_density_of_valence_states_at_300_K_per_cm3": 5.2e+19, "valence_top_at": "Γ", "distance_to_the_next_valence_band_of_its_spin_eV": 0.01, "distance_to_the_valence_top_of_the_other_spin_eV": 1.53}, "ground_state": {"method": "r²SCAN+U", "program": "dft", "energy_above_hull_meV_per_atom": 38, "magnetic_order": "ferromagnetic", "kind_of_order_is_decided_in_this_method": false}, "notes_on_the_results": {"notes": ["The gap of these bands, 1.29 eV, is well under HSE06's, 2.59, but HSE06 can overstate the gaps of such compounds, so either may be the nearer.", "The remaining notes are on the crystal's structure and ground state.", "The magnetic order is undecided, since the lowest states are too close to rank with confidence.", "The gap depends on the order: in r²SCAN+U and on the same k-points, another state, with opposed spins and no net moment, has a gap that is 0.11 eV wider."]}, "run_times": {"this_property": ["r²SCAN+U single point with band energies, 5 runs (13 atoms, 256 k-points, spin-polarised): from 21 s (bands at 86 k-points) to 41 s (bands at 320 k-points) on 16 vCPUs (AMD EPYC), summing to 2.6 min.", "BoltzTraP2, band interpolation and Boltzmann transport (13 atoms, 6 bands, 610 irreducible k-points): 10 s on 4 vCPUs (AMD EPYC).", "Together these used 43 vCPU-minutes."]}}